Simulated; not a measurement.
{"formula": "V5W3", "space_group": "Cmmm", "property": "Bader charges", "method": {"name": "r²SCAN, with Bader's analysis of the density", "program": "our DFT code", "known_error": "In our tests on over 100 crystals, our DFT code's and VASP's mean charges of an element differed by 0.01 e in the median, and by about 0.3 e at most, in perchlorates, where our DFT code's match a calculation with all the electrons."}, "notes": ["Sites are numbered by element in the order of the structure's list, and are given only where an element's atoms differ by 0.05 e or more.", "A Bader charge is not an oxidation state: in a salt it's usually smaller, and in an alloy it also counts how the atoms share the space.", "Our own script averages the atoms' charges, and gives any maximum of the density on a bond between two like atoms of a non-metal or metalloid to those atoms.", "Electrons between the atoms, as in an electride, count as an atom's unless the density has a maximum there.", "The values leave out spin–orbit coupling."], "structure": {"cell": {"a": 8.464, "b": 8.798, "c": 3.062}, "sites": [["V", "2a", 0, 0, 0], ["V", "4e", 0.25, 0.25, 0], ["V", "4h", 0.2497, 0, 0.5], ["W", "2b", 0.5, 0, 0], ["W", "4j", 0, 0.2452, 0.5]], "relaxed_in": "r²SCAN", "starting_structure": "a calculated one from the Alexandria database"}, "values": {"mean_charges_e": {"V": 0.51, "W": -0.85}, "charges_of_unlike_sites_e": {"V1": 0.44, "V2": 0.56, "V3": 0.49, "W1": -0.64, "W2": -0.95}, "mean_basin_volumes_Å3": {"V": 11.5, "W": 18.9}}, "ground_state": {"method": "r²SCAN", "program": "our DFT code", "energy_above_hull_meV_per_atom": 12, "magnetic_order": "none"}, "run_times": {"this_property": ["Our DFT code, r²SCAN single point with Bader charges (8 atoms, 768 k-points): 45 s on 4 vCPUs (AMD EPYC)."]}}